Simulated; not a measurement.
{"formula": "Cs2BiF6", "space_group": "Fm-3m", "property": "relaxed structure and formation energy", "method": {"name": "r²SCAN", "program": "dft", "known_error": "On oxides and halides in our tests, it missed measured formation enthalpies by 0.07 eV per atom and volumes by 1% on average. Its competing phases and elements may have used any of our builds. Put on one zero, their energies agreed within 0.13 meV per atom in nine of ten, but about one magnetic run in fifty ended in another state."}, "notes": ["A learned potential took the relaxation's first steps, and DFT finished it. No distortion of lower symmetry was looked for, except any that an order of spins or orbitals brings, so the crystal may be unstable against one.", "The values with spin–orbit coupling rest on a further run, with no atom moved and the spins started along c. All the others leave it out. In our tests on four compounds of Pb, formation energies lay 0.12 eV per atom below measured enthalpies on average without the coupling, and 0.03 below with it.", "Without spin–orbit coupling, which lowers free atoms of Tl, Pb, Bi and Po, the cohesive energy is too high.", "The formation energy is relative to bcc Cs, rhombohedral Bi and F₂ molecules.", "Its gap is called direct or indirect in the zone of the magnetic cell, which is twice as large as the crystal's primitive cell and folds its bands.", "r²SCAN can choose the wrong magnetic order, or give one to a crystal that really has none."], "caution": "Some of these results are doubtful; see the notes after them.", "values": {"formation_energy_eV_per_atom": -2.615, "energy_above_hull_meV_per_atom": 60, "cohesive_energy_eV_per_atom": 3.61, "band_gap_eV": 0.56, "gap_is_direct": false, "least_direct_gap_eV": 0.74, "density_g_per_cm3": 4.81, "volume_Å3_per_atom": 22.56, "magnetic_order": "antiferromagnetic", "kind_of_order_is_decided_in_this_method": true, "net_moment_μB_per_formula_unit": 0.0, "formation_energy_with_spin_orbit_eV_per_atom": -2.554, "band_gap_with_spin_orbit_eV": 0.56, "dimensions_of_bonding": 3, "is_polar": false, "nearest_neighbours_Å": {"Bi–F": 2.13, "Cs–F": 3.3}, "neighbours": {"Cs": "12 F at 3.30 Å [CsF₁₂ cuboctahedron]", "Bi": "6 F at 2.13 Å [BiF₆ octahedron]", "F": "1 Bi at 2.13 Å and 4 Cs at 3.30 Å"}, "lowest_mixture_of_other_formulas": [{"formula": "Cs3BiF8", "space_group": "P6_3mc", "share_of_atoms": 0.667, "formation_energy_eV_per_atom": -2.629, "structure_is_from": "Alexandria"}, {"formula": "CsBiF4", "space_group": "P2_1/c", "share_of_atoms": 0.333, "formation_energy_eV_per_atom": -2.768, "structure_is_by_analogy": true}], "energy_above_that_mixture_meV_per_atom": 60}, "structure": {"cell": {"a": 9.33}, "sites": [["Cs", "8c", 0.25, 0.25, 0.25], ["Bi", "4a", 0, 0, 0], ["F", "24e", 0.2284, 0, 0]], "relaxed_in": "r²SCAN", "before_relaxation": {"source": "a calculated one from the Alexandria database", "space_group": "Fm-3m", "cell": {"a": 9.529}, "sites": [["Cs", "8c", 0.25, 0.25, 0.25], ["Bi", "4a", 0, 0, 0], ["F", "24e", 0.227, 0, 0]]}}, "notes_on_the_results": {"notes": ["The hull is built from a list of measured and predicted phases of these elements, in the same method. Most of those were relaxed by a learned potential and then loosely by DFT, which in a few left the potential's cell as it was. Unlike the crystal, the competing phases and elements weren't searched for opposed orders of spins that no one atom holds, which could lower some of them.", "Another structure of this formula, one from OQMD in space group P-3m1, lies 39 meV per atom below the crystal. That structure has a formation energy of −2.654 eV per atom and 20.5 Å³ per atom, and is listed with 9 atoms in its primitive cell. On its own mesh of k-points, that structure's gap is 0.4 eV in r²SCAN (a full calculation may find another magnetic order, and a gap that differs by about 1 eV).", "Each spin is spread over several atoms or lies between them. The spin density's absolute value adds up to 1.11 μB per formula unit, and the moments within atomic spheres, without their signs, to 0.87. The state that counts as parallel spins has a net moment of 1.00 μB per formula unit.", "Spin–orbit coupling changes the gap by at most a third, and on average narrows the direct gaps by under a third of the least one, so the bands are taken not to be inverted by it.", "Where a spin is spread over several atoms, as here, the gap in r²SCAN was typically about half of HSE06's in our tests.", "By the formula's charges, its Bi has a partly filled s shell, so in the real crystal those ions may split into two valences, and have no moments. In our tests the lowest forms of BaBiO₃, SrBiO₃ and BiO₂ had two Bi sites and no moments."]}, "run_times": {"relaxation_and_ground_state": ["The learned potential PET-MAD, first guess at the structure, which DFT may not use (9 atoms): 9 s on 4 vCPUs (AMD EPYC).", "r²SCAN single point, 8 runs: from 4 s (9 atoms, 4×4×4 k-mesh, spin-polarised, light settings) to 12 s (9 atoms, 6×6×6 k-mesh, spin-polarised) on 4 vCPUs (Intel Xeon), summing to 65 s.", "r²SCAN relaxation (9 atoms, 5×5×5 k-mesh, spin-polarised, 3 steps): 12 s on 4 vCPUs (Intel Xeon).", "r²SCAN single point, 10 runs (spin-polarised): from 4 s (9 atoms, 32 k-points, light settings) to 77 s (18 atoms, 108 k-points) on 4 vCPUs (Intel Xeon), summing to 6.1 min.", "r²SCAN single point with band energies, 3 runs (18 atoms, spin-polarised): from 28 s (36 k-points, bands at 10 k-points) to 48 s (108 k-points, bands at 41 k-points) on 4 vCPUs (Intel Xeon), summing to 1.8 min.", "r²SCAN+SOC single point with band energies (18 atoms, 36 k-points, bands at 10 k-points): 13 min on 4 vCPUs (Intel Xeon).", "r²SCAN+SOC single point with band energies (18 atoms, 36 k-points, with a search for the band edges over many further k-points): 11 min on 16 vCPUs (Intel Xeon).", "Together these used 4.5 vCPU-hours."]}}